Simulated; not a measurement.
{"formula": "Ca6MgIn5", "space_group": "Cmmm", "property": "optical response and colour of a metal", "method": {"name": "r²SCAN", "program": "dft", "known_error": "In our tests on 21 metals, its reflectance near 633 nm missed the measured one by 4 percentage points in the median, but by 19 to 28 in copper, TiN and AuAl₂, and in an earlier test by 38 in VN."}, "notes": ["The spectrum is that of independent particles, without local fields or spin–orbit coupling. The free electrons' damping isn't calculated, but taken as 0.1 eV. The transitions between bands are smeared by 0.1 eV, and their lifetimes, which would smooth peaks and dips, are left out.", "A reflectance is a flat surface's at normal incidence, and the colour is that of its mirror reflection in daylight. They and ε are means over polarisations. The film is free-standing and has that mean ε, and the sunlight is AM1.5G. The sphere is far smaller than the wavelength, and a value for a range is a mean over photon energy. The dip is the lowest clear local minimum from 390 to 750 nm, and its place is only rough.", "The lowest plasmon is taken as the first energy at which ε₁ rises through zero with an ε₂ under 2, or under 5 if that zero is sharp. The strongest peak of energy loss can lie far higher. Over 8 eV ε₁ often grazes zero, so the plasmon can be many eV wide, and another zero could have counted. Its energy hasn't been tested against measurement."], "values": {"unscreened_plasma_energy_of_free_electrons_eV": 4.84, "least_unscreened_plasma_energy_over_polarisations_eV": 4.02, "polarisation_of_plasmon_and_onset": "along a", "lowest_plasmon_eV": 10.53, "interband_onset_eV": null, "reflectance_percent": {"450 nm": 61, "550 nm": 56, "633 nm": 56, "650 nm": 57}, "permittivity_at_633_nm": {"ε1": -5.1, "ε2": 14}, "dip_in_reflectance": {"wavelength_nm": 580, "reflectance_percent": 54}, "interband_ε2": {"0.5 eV": 39, "0.75 eV": 15, "1 eV": 11, "1.25 eV": 13, "1.5 eV": 15, "2 eV": 13, "3 eV": 7.5, "5 eV": 3.4}, "plasmonic_quality_−ε1/ε2_at_633_nm": 0.38, "colour_CIELAB": {"L*": 80, "a*": 0, "b*": -4, "C*": 4}, "sunlight_absorbed_by_an_opaque_piece_percent": 35, "daylight_through_a_10_nm_film_percent": 30, "width_of_hyperbolic_range_eV": 0.0, "absorption_of_a_small_sphere_in_water_um2_per_um3": {"400 to 700 nm": 22, "700 to 1350 nm": 7.6}, "mean_interband_ε2_from_800_to_2500_nm": 15}, "structure": {"cell": {"a": 5.466, "b": 16.451, "c": 7.618}, "sites": [["Ca", "4k", 0, 0, 0.2572], ["Ca", "8n", 0, 0.3302, 0.2495], ["Mg", "2b", 0.5, 0, 0], ["In", "2c", 0.5, 0, 0.5], ["In", "4i", 0, 0.1579, 0], ["In", "4j", 0, 0.1659, 0.5]], "relaxed_in": "r²SCAN", "starting_structure": "a calculated one from the Alexandria database"}, "ground_state": {"method": "r²SCAN", "program": "dft", "energy_above_hull_meV_per_atom": 4, "magnetic_order": "none"}, "notes_on_the_results": {"notes": ["The free electrons' plasma energy is 4.84 eV (5.3 along a, 5.1 along b and 4.0 along c). The plasmon is given for light polarised along a, where the crystal conducts best. With the transitions between bands, the lowest plasmon lies at 10.53 eV, where that polarisation's ε₁ rises through zero and ε₂, with the free electrons' part, is 0.34.", "Up to 8 eV, the mean ε₂ of the transitions between bands has a local peak of 15 at 1.6 eV. For light polarised along a, the ε₂ of the transitions between bands is already over 1 at 0.3 eV, the lowest energy that is looked at, so no onset is given. A clear window, in which it stays under 1 just above the plasmon, is looked for only where the plasmon lies under 5 eV.", "The absorption of a small sphere of it in water has no strong, clear peak between 0.5 and 5 eV, but rises to 136 μm² per μm³ by 5 eV. The sphere's plasmon needs ε₁ near −3.5 and a small ε₂."]}, "run_times": {"this_property": ["r²SCAN single point with independent-particle optics (12 atoms, 200 k-points, 100-point k-mesh for the optics, 192 bands, k·p interpolation between the k-points): 3.1 min on 4 vCPUs (AMD EPYC)."]}}